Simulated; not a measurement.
{"series": "Al between the atoms in different crystals, at a charge of +2, as a scatterer of heat", "what_changes": "the host, in order of its own conductivity", "about": "These values are gathered from the members' own records, and the series may have further members that aren't given here. A pair of members is compared in the methods that have both. The methods disagree on it if two put it in opposite orders, each by more than any stated margin, and it's otherwise too close to tell if one is within that margin. Signs are counted likewise. A percentage is null where the mean size is within the margin. Agreement between methods doesn't show that they're right.", "quantities": [{"quantity": "the thermal resistivity that 1e20 defects per cm³ add at 300 K, in m K/kW", "methods_and_checks": ["Each value is from VASP's force constants in that method, our T-matrix for one defect, and phono3py's Boltzmann equation, with our own sum over the three lowest branches. HSE06 and PBEsol take part of their force constants from r²SCAN, so the three aren't independent. Scattering by free carriers is left out, and for dopants that give them the measured added resistivity is typically four times r²SCAN's. For other impurities r²SCAN's is typically off by a factor of 1.6, either way. Both missed our pass mark of 1.5. Defects nearly always lower the conductivity, so the tally of signs says little here."], "members": [{"member": "InP", "r²SCAN": 21.8, "HSE06": 19.8, "PBEsol": 22.8}, {"member": "Si", "r²SCAN": 3.34, "HSE06": 3.21, "PBEsol": 3.43}, {"member": "BP", "note": "It's rough in r²SCAN and HSE06, for a reason that its own record gives.", "r²SCAN": 2.69, "HSE06": 2.61, "PBEsol": 2.76}, {"member": "diamond", "r²SCAN": 1.57, "HSE06": 1.31, "PBEsol": 1.58}], "agreement": {"all methods": {"on_each_member's_sign": {"agree": 4, "disagree": 0}, "on_each_pair's_order": {"agree": 6, "disagree": 0}}, "HSE06 against r²SCAN": {"on_each_member's_sign": {"agree": 4, "disagree": 0}, "on_each_pair's_order": {"agree": 6, "disagree": 0}, "mean_difference": -0.617, "mean_absolute_difference_as_percent_of_the_mean_size": 8.4, "mean_absolute_difference_in_changes_between_members_as_percent_of_their_mean_size": 9.6}, "PBEsol against r²SCAN": {"on_each_member's_sign": {"agree": 4, "disagree": 0}, "on_each_pair's_order": {"agree": 6, "disagree": 0}, "mean_difference": 0.293, "mean_absolute_difference_as_percent_of_the_mean_size": 4.0, "mean_absolute_difference_in_changes_between_members_as_percent_of_their_mean_size": 4.9}}}, {"quantity": "the fall in the conductivity, as a mean over directions, at 300 K with 1e20 defects per cm³, in per cent", "methods_and_checks": ["Each value is from VASP's force constants in that method, our T-matrix for one defect, and phono3py's Boltzmann equation, with our own sum over the three lowest branches. HSE06 and PBEsol take part of their force constants from r²SCAN, so the three aren't independent. Scattering by free carriers is left out, and for dopants that give them the measured added resistivity is typically four times r²SCAN's. For other impurities r²SCAN's is typically off by a factor of 1.6, either way. Both missed our pass mark of 1.5. Defects nearly always lower the conductivity, so the tally of signs says little here."], "members": [{"member": "InP", "r²SCAN": 58.0, "HSE06": 58.1, "PBEsol": 54.4}, {"member": "Si", "r²SCAN": 34.6, "HSE06": 35.0, "PBEsol": 30.4}, {"member": "BP", "note": "It's rough in r²SCAN and HSE06, for a reason that its own record gives.", "r²SCAN": 54.9, "HSE06": 57.3, "PBEsol": 56.8}, {"member": "diamond", "r²SCAN": 78.0, "HSE06": 76.6, "PBEsol": 77.9}], "agreement": {"margin": 1.0, "all methods": {"on_each_member's_sign": {"agree": 4, "disagree": 0}, "on_each_pair's_order": {"agree": 5, "disagree": 1}}, "HSE06 against r²SCAN": {"on_each_member's_sign": {"agree": 4, "disagree": 0}, "on_each_pair's_order": {"agree": 5, "disagree": 0, "too_close_to_tell": 1}, "mean_difference": 0.375, "mean_absolute_difference_as_percent_of_the_mean_size": 1.9, "mean_absolute_difference_in_changes_between_members_as_percent_of_their_mean_size": 8.8}, "PBEsol against r²SCAN": {"on_each_member's_sign": {"agree": 4, "disagree": 0}, "on_each_pair's_order": {"agree": 5, "disagree": 1}, "mean_difference": -1.5, "mean_absolute_difference_as_percent_of_the_mean_size": 4.3, "mean_absolute_difference_in_changes_between_members_as_percent_of_their_mean_size": 16.4}}}]}